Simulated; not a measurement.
{"formula": "Mn4Si7", "space_group": "P-4c2", "property": "Bader charges", "method": {"name": "r²SCAN, with Bader's analysis of the density", "program": "our DFT code", "known_error": "In our tests on over 100 crystals, our DFT code's and VASP's mean charges of an element differed by 0.01 e in the median, and by about 0.3 e at most, in perchlorates, where our DFT code's match a calculation with all the electrons."}, "notes": ["Sites are numbered by element in the order of the structure's list, and are given only where an element's atoms differ by 0.05 e or more.", "A Bader charge is not an oxidation state: in a salt it's usually smaller, and in an alloy it also counts how the atoms share the space.", "Our own script averages the atoms' charges, and gives any maximum of the density on a bond between two like atoms of a non-metal or metalloid to those atoms.", "The remaining notes are on the crystal's structure and ground state.", "A real form can lie above another if it is made at high pressure or temperature. DFT can also misrank two forms, as r²SCAN puts rutile above anatase, and hcp Co above bcc.", "In an intermetallic compound, boride, carbide or silicide of a transition metal, the gap in r²SCAN can be too wide as well as too narrow.", "r²SCAN can choose the wrong magnetic order, or give one to a crystal that really has none."], "structure": {"cell": {"a": 5.463, "c": 17.194}, "sites": [["Mn", "2a", 0, 0, 0.25], ["Mn", "2c", 0, 0, 0], ["Mn", "4h", 0.5, 0.5, 0.1302], ["Mn", "4i", 0, 0.5, 0.0651], ["Mn", "4i", 0, 0.5, 0.3086], ["Si", "4e", 0.3339, 0.3339, 0.25], ["Si", "8j", 0.1593, 0.3219, 0.6827], ["Si", "8j", 0.1561, 0.1977, 0.3868], ["Si", "8j", 0.2281, 0.3462, 0.9604]], "relaxed_in": "r²SCAN", "starting_structure": "a measured one from the Crystallography Open Database"}, "values": {"mean_charges_e": {"Mn": -0.13, "Si": 0.07}, "charges_of_unlike_sites_e": {"Si1": 0.08, "Si2": 0.05, "Si3": 0.06, "Si4": 0.11}, "mean_basin_volumes_Å3": {"Mn": 10.9, "Si": 12.1}}, "ground_state": {"method": "r²SCAN", "program": "our DFT code", "energy_above_hull_meV_per_atom": 18, "magnetic_order": "ferrimagnetic"}, "notes_on_the_results": {"notes": ["The remaining notes are on the crystal's structure and ground state.", "The crystal lies 18 meV per atom above another structure of this formula, one from our own calculations in space group C2/m."]}, "run_times": {"this_property": ["Our DFT code, r²SCAN single point with Bader charges (44 atoms, 100 k-points, spin-polarised): 5.6 min on 16 vCPUs (AMD EPYC)."]}}